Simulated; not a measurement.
{"fragment": "EtCp", "formula": "C7H9", "abbreviations": {"EtCp": "ethylcyclopentadienyl, C7H9"}, "face": "CoSi₂(111)", "about": "Part of a network of reactions for the thermal atomic layer deposition of CoSi2 on itself. The slab was cut from the crystal at rev-vdW-DF2's lattice (a = 5.349 Å), and is 10.7 Å thick, with its lowest 50% of atoms held and Si outermost. In rev-vdW-DF2 it had the lowest surface energy of 18 endings of 9 low-index faces that aren't polar, each in its smallest cell, at chemical potentials midway between those of the film's equilibria with its two neighbouring solids. In rev-vdW-DF2's tests of this slab with Cl, CO and an adatom, a finer k-mesh than the energies' moved an energy of adsorption by up to 0.02 eV (1.6%), a wider cell (where the site was the same) by 0.01 eV (1.2%), and more held layers by 0.09 eV (7.5%), where the percentages are of those energies' mean size.", "method": "Plane-wave PAW DFT. rev-vdW-DF2 made the structures and vibrations, from starts that learned potentials proposed, and r²SCAN+rVV10, optB88-vdW and RPBE are single points on those structures. optB88-vdW is close kin to rev-vdW-DF2, so their agreement shows little, and RPBE has no dispersion, so it binds large fragments too weakly. A star marks what is adsorbed. Each fragment is alone in its cell on a clean face, where a film that grows is crowded and rough. Energies are electronic, with no zero-point energy unless they say so. The slab is Co36Si72, with its lowest 54 atoms held, in a cell of 1.12 nm² by 27.5 Å, with a dipole correction. Its k-mesh is 2×2 shifted for structures and 3×3 shifted for energies, which are extrapolated from a Gaussian smearing of 0.2 eV. Each energy had a search for lower electronic states. rev-vdW-DF2's also tested for a magnet, and the other methods have spin only where it found one. Free molecules and solids were relaxed in rev-vdW-DF2 too, in cells and meshes of their own, and each method has one cutoff for them and the slab. Atoms count as bonded within 1.22 times the sum of their covalent radii plus 0.1 Å, and hollows of different stacking aren't told apart. Wavenumbers are with the slab held still, so by the reduced mass the stretch of a bond to one of its atoms is too low, by up to about half where that atom is much the lighter.", "search": "The learned potential PET-MAD relaxed 112 starts, which were made by docking it at random sites. It then tried 96 changes to the lowest. Another learned potential relaxed 144 more starts. DFT relaxed 5 of the proposed structures.", "known_errors": ["Against 9 binding energies of H, O and small molecules on Ru, Rh and Ir, derived from measurements, the mean absolute error was 0.33 eV (29% of the mean size) in rev-vdW-DF2, 0.49 (43%) in r²SCAN+rVV10, 0.33 (29%) in optB88-vdW and 0.29 (25%) in RPBE. In rev-vdW-DF2, all of them were too strong. RPBE's error is mostly that of NH₃ and two alkanes, which it binds too weakly or not at all. In rev-vdW-DF2, 7 differences between them of over 0.2 eV (0.61 on average) were 25% off, and 100% had the right sign. So rev-vdW-DF2 missed our pass mark (0.2 eV and 25%, with differences under 50% off and 85% right in sign). Trends between faces are barely tested. No measured case had a halogen, a precursor or a large ligand, or was on Mo or a compound.", "A random 75 early fragments were searched again, about three times as hard and from another seed. In rev-vdW-DF2 that found a state over 0.1 eV lower (3% of a mean formation energy) in 6 of them, by at most 0.8 eV. The larger ones among them had had about 50 to 65 starts on PET-MAD, where later ones have 112."], "formation_energy_eV": {"reaction": "7 CH4(g) → (EtCp)* + 9.5 H2(g)", "rev-vdW-DF2": 6.31, "r²SCAN+rVV10": 6.95, "optB88-vdW": 6.36, "RPBE": 8.43, "range": "2.12 eV, 30% of their mean size (0.64 eV without RPBE)", "signs": "agree"}, "in_rev-vdW-DF2": {"bonded": "C to 1 Si; C to 1 Co and 1 Si (×2)", "bonds_to_the_slab_Å": {"C9–Si(s)": [1.98], "C11–Co(s)": [2.11], "C11–Si(s)": [2.39], "C13–Co(s)": [2.32], "C13–Si(s)": [2.35]}, "own_bonds_Å": {"C1–C5": 1.53, "C5–C8": 1.49, "C8–C9": 1.47, "C9–C11": 1.5, "C11–C13": 1.46, "C8–C15": 1.37, "C13–C15": 1.47}, "bader_charge_e": -0.68, "bader_charges_e": {"C1": 0.03, "C5": 0.05, "C8": -0.01, "C9": -0.51, "C11": -0.17, "C13": -0.22, "C15": -0.05}, "work_function_eV": {"clean": 5.15, "with_it": 4.34}, "d_band_centre_of_the_bonded_atoms_when_clean_eV": -1.26, "largest_move_of_a_slab_atom_Å": 0.3, "poses_and_their_eV_above_it_on_the_structures_mesh": [["C to 1 Si; C to 1 Co and 1 Si (×2)", 0.0], ["C to 1 Si; C to 1 Co and 1 Si; C to 1 Co", 0.05], ["C to 1 Si (×2); C to 1 Co", 0.13], ["C to 1 Si (×2); C to 1 Co", 0.16]], "structure_Å": "C1 0.00 0.00 3.68; H2 0.05 0.77 2.89; H3 0.70 0.29 4.48; H4 -1.02 0.02 4.10; C5 0.32 -1.39 3.13; H6 -0.42 -1.66 2.35; H7 0.20 -2.15 3.92; C8 1.69 -1.53 2.54; C9 2.18 -2.81 1.99; H10 1.93 -3.74 2.52; C11 3.61 -2.56 1.61; H12 4.35 -3.32 1.88; C13 3.86 -1.13 1.79; H14 4.87 -0.79 2.06; C15 2.66 -0.57 2.41; H16 2.55 0.47 2.70; Si(s) 1.87 -3.06 0.05; Co(s) 3.89 -1.93 -0.38; Si(s) 3.89 0.33 -0.04"}, "run_times": ["a search for a fragment's poses with the learned potential PET-MAD (124 atoms): 999 s on 16 vCPUs (Intel Xeon).", "relaxations with a learned potential, and not DFT (124 atoms): 24 s on one shared H100.", "rev-vdW-DF2 relaxation of a slab, 6 runs (108 to 124 atoms): 32 to 242 s each on 16 vCPUs (AMD EPYC, Intel Xeon).", "rev-vdW-DF2 single point on a slab, with a search for lower electronic states, 4 runs (108 to 124 atoms): 19 to 834 s each on 16 vCPUs (AMD EPYC, Intel Xeon).", "r²SCAN+rVV10 single point on a slab, with a search for lower electronic states, 2 runs (108 to 124 atoms): 115 to 236 s each on 16 vCPUs (AMD EPYC).", "optB88-vdW single point on a slab, with a search for lower electronic states, 2 runs (108 to 124 atoms): 45 to 51 s each on 16 vCPUs (AMD EPYC).", "RPBE single point on a slab, with a search for lower electronic states, 2 runs (108 to 124 atoms): 34 to 39 s each on 16 vCPUs (AMD EPYC).", "rev-vdW-DF2 force constants of an adsorbate by finite differences in the DFT code, 3 runs (124 atoms): 521 to 1,694 s each on 16 vCPUs (AMD EPYC, Intel Xeon)."]}